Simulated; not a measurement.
{"formula": "Cs2AgVS4", "space_group": "Fddd", "property": "a calculation that gave no result", "of": "the paramagnet's gap, local moments and mass enhancement, from its d electrons' repulsion", "method": {"name": "DFT+DMFT, starting from the crystal as relaxed in r²SCAN+rVV10", "program": "Quantum ESPRESSO 7.5", "settings": {"double_counting": "fixed", "kelvin": 600, "anion_u": true}, "in_general": "Dynamical mean-field theory solves open d shells' density–density repulsion by quantum Monte Carlo, without magnetic order, spin–orbit coupling or correlations between atoms. It starts from DFT, with a fixed U lowering anions' p levels. U is from linear response (±0.5 eV), and J 70% of the atom's. Gaps are mostly within 1 eV of measurement (Fe₂O₃'s is nearly doubled), γ within about threefold. Some Mott insulators stay metallic. Its bands are r²SCAN's, or PBEsol's if that loop fails, lets a d count run away or loses a high spin. In our tests its gaps on r²SCAN's and PBEsol's bands differed by up to about 0.8 eV, either way. On r²SCAN's its γ was lower in 9 of 10 metals, typically by 15%, and so further below measurement in 8. On r²SCAN's bands over a third of the high-spin oxides of Mn, Fe and Co didn't settle, and so got no values. On PBEsol's, the fluoride MnF₂'s gap is 2 to 4 eV too narrow. Quantum ESPRESSO gives the bands and U. TRIQS gives the orbitals and lattice sums, and w2dynamics the Monte Carlo, which TRIQS repeats. Our own scripts run the loop, fit the self-energy, and derive gaps, masses and γ."}, "notes": ["Its times may leave out other runs that it had begun."], "structure": {"origin_choice": 2, "cell": {"a": 5.812, "b": 13.916, "c": 23.981}, "sites": [["Cs", "16g", 0.125, 0.125, 0.4448], ["Ag", "8a", 0.125, 0.125, 0.125], ["V", "8b", 0.125, 0.125, 0.625], ["S", "32h", 0.0799, 0.2823, 0.9283]], "relaxed_in": "r²SCAN+rVV10", "starting_structure": "a measured one from the Crystallography Open Database"}, "notes_on_the_results": {"notes": ["In PBEsol without spin, the d shells of Ag and V have under 0.25 states in the nearest 1.5 eV of the filled bands or of the empty ones. That is this method's cut-off, so it finds no open shell to correlate."]}, "run_times": {"this_calculation": ["Quantum ESPRESSO, PBEsol ground state with its orbital projections (16 atoms): 2.1 min on 16 vCPUs (Intel Xeon)."]}}